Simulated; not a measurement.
{"film": "silicon-rich hydrogenated amorphous silicon nitride (SiN:H) with 13% H", "gas": "HF", "method": "Plane-wave PAW DFT in VASP 6.6.1, at Γ, in fixed periodic cells with one neutral molecule or atom of the gas. The learned potential PET-MAD-S 1.6, with D3, proposed the sites and paths, and chose the optimiser's steps. Any structure here was then relaxed on r²SCAN+rVV10's own forces, with a cutoff of 400 eV and VASP's standard PAW datasets for most non-metals. Those settings also gave the vibrations, and leave multiple bonds such as N₂'s about 1% too long. Energies are single points at those structures, with more accurate datasets and a cutoff of 600 eV, in r²SCAN+rVV10, rev-vdW-DF2, PBE0-D3(BJ) and r²SCAN. The last lacks long-range dispersion, and any of them may prefer another site or path than the first's. Spin is assumed to be absent. Energies have no zero-point or thermal term, unless they say so.", "cells": "The film is modelled by 5 periodic cells, with no surface, which were chosen from 12 for a low energy and a wide gap. Each was built from chosen groups, with no dangling bond, by Wooten, Winer and Weaire's bond switching on our own rough springs, at a chosen 2.6 g/cm³, so its chemistry is assumed, and a deposited film has more defects. The learned potential PET-MAD-S 1.6 then relaxed each, with or without a brief anneal, and kept whichever of 50 or more local disturbances lowered it, and r²SCAN+rVV10 relaxed it to zero stress. This case tried 5 of them, with their atoms relaxed again in VASP.", "check_against_measurements": "This case has no verdict of its own. r²SCAN+rVV10's medians, with zero-point energy, were compared with measurements by marks that were set beforehand. For He, Ne, H₂, O₂, Ar and N₂ in plain, melt-quenched amorphous SiO₂ they're 0.07 eV from silica glass's heats of solution on average, and five bind too strongly. That passes the mark of 0.1 eV, but is 64% of their mean size, so it shows little more than that they're small. SiO₂ of ordinary density that was built by bond switching does the same.", "known_errors": "These are in r²SCAN+rVV10, with percentages of the values' mean size. A case's cells scatter by 0.12 eV (33%) on average, as a standard deviation, so a median of five is itself rough. In cells of 22 films, nearly all of light elements, eight k-points, relaxing at the final settings, or single points in a second code (our DFT code) each moved the value by at most 0.006 eV (under 2%) on average, as did eight copies of the cell with one molecule, in the learned potential. A harder search from another seed found a site more than 0.05 eV lower in 1 of 30 cells, by 0.38 eV (57% of that one).", "film_alone": {"atoms_in_a_cell": {"Si": 52, "N": 56, "H": 16}, "density_g_per_cm3": 2.62, "median_gap_at_Γ_eV": {"r²SCAN+rVV10": 2.65, "rev-vdW-DF2": 2.35, "PBE0-D3(BJ)": 4.08, "r²SCAN": 2.67}}, "definitions": "A cell's energy of solution is that of moving one molecule or atom from the vacuum to the lowest site found in that cell, and is negative where it binds. The gas has to stay whole, with no new covalent bond, though it may bind to a metal's ion, and H₂O, NH₃, HF and H₂ to any cation. The potential relaxed it from dozens of starts in each cell, and r²SCAN+rVV10 from the lowest few of those. A real film also has rare sites that cells so small lack, which could hold the first of a gas more tightly. The gas's vibrations are harmonic, with the film held. One whose force constant is negative or under 0.05 eV/Å² is listed as soft, and is raised to that wherever it's used. The film's strain energy is that of its atoms as they stand, with the gas taken away, minus the relaxed film's. Two of the film's atoms count as bonded up to 0.33 Å beyond their covalent radii's sum, but not a metal to a metal, Si or Ge, nor two cations that only share an edge. A bond is listed as broken or made only if their distance also changes by more than 0.5 Å.", "cells_with_a_value": 5, "doubts": ["Some of these results are doubtful; see the notes after them."], "free_gas_in_r²SCAN+rVV10": {"bonds_Å": [0.929], "wavenumbers_per_cm": [4100]}, "median_energy_of_solution_eV": {"r²SCAN+rVV10": -0.67, "rev-vdW-DF2": -0.6, "PBE0-D3(BJ)": -0.54, "r²SCAN": -0.49}, "methods_with_dispersion_agree": {"on_the_sign": true, "spread_eV": 0.13, "as_a_percent_of_r²SCAN+rVV10's": 19}, "r²SCAN+rVV10's_median_with_the_gas's_zero-point_energy_eV": -0.61, "by_cell": {"cell 1": {"energy_above_the_free_gas_eV": {"r²SCAN+rVV10": -0.67, "rev-vdW-DF2": -0.6, "PBE0-D3(BJ)": -0.54, "r²SCAN": -0.49}, "r²SCAN+rVV10": {"zero-point_energy_above_the_free_gas's_eV": 0.06, "gas's_wavenumbers_per_cm": [90, 150, 270, 980, 1000, 2590], "gas's_bonds_Å": [0.999], "nearest_contacts_Å": "H···N 1.57, F···H 1.90, H···H 1.90, F···H 2.47, F···H 2.51, H···Si 2.65", "gas's_Bader_charge": -0.1, "from_its_centre_to_the_untouched_film's_nearest_atom_Å": 1.1, "film's_largest_move_Å": "H 2.06", "film's_strain_energy_eV": 0.19, "film's_bonds_changed": "none", "gas's_atoms_from_its_centre_Å": "F 0.01 -0.01 -0.05; H -0.15 0.28 0.89", "film's_atoms_within_4_Å_of_that_centre": "H 1.14 -1.19 -1.01; H -1.17 1.90 -1.08; N -0.16 0.78 2.38; H -0.29 -2.50 0.12; H 0.82 0.51 2.51; N 1.39 -1.68 -1.89; Si -0.03 -1.53 -2.86; N -1.30 -1.77 2.39; Si -0.79 3.17 -0.43; H 2.61 0.19 2.04; H -0.31 -0.16 -3.30; Si -1.47 -2.92 -0.65; N -1.49 -2.13 -2.13; N 3.22 -1.18 -0.07; N 2.92 1.87 0.28; Si -1.32 -0.26 3.21; N 0.91 3.36 -0.46; H 0.46 1.38 -3.20; N 1.74 -2.09 2.26; Si 3.46 0.33 0.85; Si -0.34 2.55 2.50; N -1.39 3.15 1.24; N 1.38 1.72 -2.98; Si 0.16 -2.73 2.57; N -2.95 -2.49 0.14; Si 2.04 3.26 0.85; Si 3.14 -1.69 -1.75"}}, "cell 2": {"energy_above_the_free_gas_eV": {"r²SCAN+rVV10": -0.8, "rev-vdW-DF2": -0.74, "PBE0-D3(BJ)": -0.69, "r²SCAN": -0.62}, "r²SCAN+rVV10": {"zero-point_energy_above_the_free_gas's_eV": 0.06, "gas's_wavenumbers_per_cm": [100, 120, 230, 950, 970, 2750], "gas's_bonds_Å": [0.99], "nearest_contacts_Å": "H···N 1.62, F···H 2.14, F···H 2.16, H···Si 2.61, H···Si 2.62, H···H 2.65", "gas's_Bader_charge": -0.09, "from_its_centre_to_the_untouched_film's_nearest_atom_Å": 2.29, "film's_largest_move_Å": "H 0.28", "film's_strain_energy_eV": 0.1, "film's_bonds_changed": "none", "gas's_atoms_from_its_centre_Å": "F 0.02 0.04 0.03; H -0.36 -0.69 -0.53", "film's_atoms_within_4_Å_of_that_centre": "H 0.21 1.74 -1.25; H 0.27 0.42 2.14; N -1.20 -1.65 -1.52; H -0.65 -2.04 1.73; H 2.80 -0.19 -0.57; N 0.64 2.66 -1.34; H 1.74 -1.96 1.56; H 2.29 1.99 0.61; N 0.83 0.74 2.93; Si -3.05 0.85 0.24; Si -2.87 -1.16 -1.06; Si -0.87 -0.95 -3.09; N 1.71 2.65 1.12; N -2.38 2.41 -0.23; N -2.79 0.48 1.93; N -1.55 0.61 -3.08; N 0.83 -0.86 -3.29; Si 0.71 3.58 0.08; Si -1.50 -3.13 1.20; Si -0.95 -3.39 -1.60; Si 1.44 2.34 2.75; Si -1.55 3.48 0.86; Si 3.38 -0.50 -1.90"}}, "cell 3": {"energy_above_the_free_gas_eV": {"r²SCAN+rVV10": -0.73, "rev-vdW-DF2": -0.67, "PBE0-D3(BJ)": -0.65, "r²SCAN": -0.58}, "r²SCAN+rVV10": {"zero-point_energy_above_the_free_gas's_eV": 0.06, "gas's_wavenumbers_per_cm": [80, 100, 210, 900, 920, 2880], "gas's_bonds_Å": [0.983], "nearest_contacts_Å": "H···N 1.67, F···H 2.23, H···H 2.62, H···Si 2.63, H···Si 2.65, H···H 2.71", "gas's_Bader_charge": -0.1, "from_its_centre_to_the_untouched_film's_nearest_atom_Å": 2.32, "film's_largest_move_Å": "H 0.11", "film's_strain_energy_eV": 0.08, "film's_bonds_changed": "none", "gas's_atoms_from_its_centre_Å": "F 0.01 0.00 -0.05; H -0.14 -0.04 0.92", "film's_atoms_within_4_Å_of_that_centre": "H -1.22 -0.43 -1.86; N -0.57 -0.14 2.53; H 0.04 2.55 0.60; H 2.09 -1.80 -0.28; H -2.38 -1.45 0.33; H 0.61 2.45 -1.44; N 0.59 2.75 1.45; N -2.06 -0.37 -2.44; N -2.65 -1.48 1.30; Si -1.85 1.25 2.44; Si -1.48 -1.67 2.51; N -2.35 2.29 -1.21; Si 2.27 2.37 1.27; Si -3.02 2.23 0.47; Si 0.92 -0.31 3.68; Si 3.30 -2.04 0.55; N -0.41 -3.06 2.44; H -2.34 -3.10 -0.69; Si -2.90 1.17 -2.48"}}, "cell 4": {"energy_above_the_free_gas_eV": {"r²SCAN+rVV10": -0.37, "rev-vdW-DF2": -0.26, "PBE0-D3(BJ)": -0.28, "r²SCAN": -0.19}, "r²SCAN+rVV10": {"zero-point_energy_above_the_free_gas's_eV": 0.06, "gas's_wavenumbers_per_cm": [170, 210, 270, 990, 1130, 2280], "gas's_bonds_Å": [1.016], "nearest_contacts_Å": "H···N 1.54, F···H 2.23, H···Si 2.44, F···Si 2.53, H···Si 2.57, F···H 2.60", "gas's_Bader_charge": -0.12, "from_its_centre_to_the_untouched_film's_nearest_atom_Å": 2.06, "film's_largest_move_Å": "H 0.18", "film's_strain_energy_eV": 0.17, "film's_bonds_changed": "none", "gas's_atoms_from_its_centre_Å": "F -0.02 0.00 0.05; H 0.35 0.08 -0.90", "film's_atoms_within_4_Å_of_that_centre": "H -1.03 -1.95 -0.38; N 0.92 0.31 -2.30; Si -0.21 1.81 1.80; H -0.96 0.68 2.37; N 2.70 -0.48 0.33; N 1.48 1.42 2.05; Si -1.13 2.71 -0.18; Si 2.66 1.19 0.80; Si 2.03 -1.89 1.28; Si -0.08 -2.90 -0.94; N -0.24 2.59 -1.66; Si 1.38 2.00 -2.00; N -2.11 0.42 -2.49; N 2.30 2.29 -0.59; N 1.32 -3.03 0.05; Si -0.61 0.47 -3.24; Si 1.84 -1.23 -2.60; N 0.60 -2.44 -2.48; N -2.78 2.21 -0.55; Si 3.59 -1.03 -1.08"}}, "cell 5": {"energy_above_the_free_gas_eV": {"r²SCAN+rVV10": -0.55, "rev-vdW-DF2": -0.48, "PBE0-D3(BJ)": -0.47, "r²SCAN": -0.38}, "r²SCAN+rVV10": {"zero-point_energy_above_the_free_gas's_eV": 0.07, "gas's_wavenumbers_per_cm": [100, 120, 220, 840, 960, 2940], "gas's_bonds_Å": [0.98], "nearest_contacts_Å": "H···N 1.64, F···H 2.47, H···Si 2.49, H···Si 2.62, F···H 2.76, H···N 2.76", "gas's_Bader_charge": -0.09, "from_its_centre_to_the_untouched_film's_nearest_atom_Å": 2.36, "film's_largest_move_Å": "H 0.14", "film's_strain_energy_eV": 0.08, "film's_bonds_changed": "none", "gas's_atoms_from_its_centre_Å": "F 0.03 -0.03 -0.02; H -0.63 0.62 0.30", "film's_atoms_within_4_Å_of_that_centre": "H 0.45 -1.83 1.63; N -1.71 1.80 0.65; H -0.80 -0.45 -2.62; Si -2.40 -1.83 -0.15; Si -0.42 -2.85 1.02; N -0.74 2.61 -1.61; Si -0.70 3.09 0.02; H -0.30 0.48 3.12; N -3.25 -0.43 0.49; N 2.15 2.01 1.57; N 2.06 2.26 -1.39; Si -3.16 1.13 -0.14; Si -1.83 -1.49 -2.44; Si 1.68 2.94 0.16; H -1.21 -1.64 2.79; N -1.27 0.77 3.25; H 1.41 -2.20 -2.44; N 0.60 -3.51 -0.30; H 2.56 -2.34 0.91; Si -2.00 1.95 2.34; Si 0.75 2.59 -2.45; N -3.09 1.04 -1.82; Si 0.51 -3.31 -2.05"}}}, "notes_on_the_results": {"doubts": ["The gas broke up or bonded to the film in 220 of the learned potential's 874 relaxations to a site. Those runs are left out. Many starts force it into tight places, so that share isn't a likelihood. Such a reaction could hold it more tightly, or carry it through in another form."]}, "run_times": ["r²SCAN+rVV10 relaxation and vibrations of the free gas, in VASP (2 atoms): 341 s on 16 vCPUs (Intel Xeon).", "single points in r²SCAN+rVV10, then rev-vdW-DF2, then r²SCAN, then PBE0-D3(BJ), in VASP, 11 runs (2 to 126 atoms): 238 to 1,859 s each on 16 vCPUs (AMD EPYC, Intel Xeon).", "r²SCAN+rVV10 relaxation of the film alone, in VASP, 6 runs (124 atoms): 188 to 286 s each on 16 vCPUs (AMD EPYC, Intel Xeon).", "the search for sites and paths with the learned potential PET-MAD-S 1.6, 5 runs (126 atoms): 1,169 to 1,716 s each on 16 vCPUs (AMD EPYC, Intel Xeon).", "r²SCAN+rVV10 relaxation of the gas at a site, in VASP, 16 runs (126 atoms): 144 to 638 s each on 16 vCPUs (AMD EPYC, Intel Xeon).", "single points in r²SCAN+rVV10, in VASP, 5 runs (124 atoms): 211 to 336 s each on 16 vCPUs (AMD EPYC, Intel Xeon).", "r²SCAN+rVV10 vibrations of the gas in the held film, in VASP, 5 runs (126 atoms): 682 to 901 s each on 16 vCPUs (AMD EPYC, Intel Xeon)."]}